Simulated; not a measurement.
{"formula": "Ag3Cr2TiSe6", "space_group": "C2/m", "property": "lattice thermal conductivity", "of": {"temperature_K": 300}, "method": {"name": "the phonons' Boltzmann equation by relaxation times, with three-phonon and isotope scattering but none by electrons or spins, and wave-like tunnelling between branches, on forces from r²SCAN", "program": "The DFT code and phono3py 4.13, with our own scripts for the force constants", "known_error": "In our tests near 300 K, some in PBEsol, crystals that were too anharmonic for this method or had imaginary modes came out at 0.3 to 4 times the measured value."}, "notes": ["The crystal is taken as perfectly ordered, and any mixing of its elements on one kind of site, as in a solid solution, would usually lower the conductivity, and greatly if their masses differ widely.", "An element's sites are numbered in the order in which the structure lists them.", "The supercells' electrons are smeared by 0.2 eV, which weakens any anomaly that comes from the Fermi surface.", "Wavevectors q are in the reciprocal axes of the conventional cell. After ≡ comes the shortest equivalent one.", "The remaining notes are on the crystal's structure and ground state.", "r²SCAN can give a metal moments that are too large, or that the real one lacks, and can choose the wrong order."], "caution": "Some of these results are doubtful; see the notes after them.", "values": {"conductivity_W_per_m_K": null}, "structure": {"cell": {"a": 6.413, "b": 11.094, "c": 7.984, "beta": 104.39}, "sites": [["Ag", "2a", 0, 0, 0], ["Ag", "4g", 0, 0.2965, 0], ["Cr", "4h", 0, 0.1671, 0.5], ["Ti", "2d", 0, 0.5, 0.5], ["Se", "4i", 0.1048, 0, 0.3203], ["Se", "8j", 0.114, 0.329, 0.3189]], "relaxed_in": "r²SCAN", "starting_structure": "a calculated one from the Alexandria database"}, "ground_state": {"method": "r²SCAN", "program": "dft", "energy_above_hull_meV_per_atom": 67, "magnetic_order": "ferrimagnetic", "kind_of_order_is_decided_in_this_method": false}, "notes_on_the_results": {"notes": ["The conductivity isn't settled, since the fitted force constants give imaginary phonons, among them one of 24i cm⁻¹ at the zone-boundary point q = (1, 0, 0) ≡ (0, 1, 0) (in the Brillouin zone of C2/m), moving the atoms mostly along a, with 98% of its kinetic energy on Ag (84% on Ag2 and 14% on Ag1), so the crystal may be unstable at 0 K in this method, though the error from the fit or the k-points can be as large in a soft mode.", "With the imaginary modes simply left out, phono3py gives 1.3 W/(m K) at 300 K, as a mean over directions, with principal values from 1.1 to 1.6. That is by relaxation times and tunnelling, and without four-phonon scattering. It may be far off, and counts as no value. In our test in DFT, five real crystals with modes of up to 110i cm⁻¹ came out at 0.3 to 1.9 times their measured conductivities.", "The forces are those of the ferrimagnetic state that was calculated, at 0 K. Heat that the spins carry is left out, and so is their scattering of phonons. That scattering would lower the lattice's part, above all where the spins are disordered. In r²SCAN the crystal has no gap, or one of under 0.1 eV. Heat that electrons carry, which is most of a good metal's, is left out, and so is their scattering of phonons. In our test, InAs, InSb and black phosphorus, whose calculated gaps are under 0.1 eV, came within 13% of their measured conductivities. Cu, TiC and θ-TaN came within 15% of the lattice's part in published calculations that have that scattering, but W was 4 times as high. Al was about 2 to 3.5 times as high as published even without it. TiN, HfN, TaC and NbC, which were checked for their high values, were 4 to 9 times as high as published lattice parts.", "Its stability wasn't tested further by a spectrum from frozen waves.", "The remaining notes are on the crystal's structure and ground state.", "The magnetic order is undecided, since the lowest states are too close to rank with confidence.", "The gap depends on the order: in r²SCAN and on the same k-points, another state, with opposed spins and no net moment, has a gap of 0.41 eV.", "The ground state's bands, in r²SCAN, touch or overlap only slightly, and that functional can close a real gap."]}, "run_times": {"this_property": ["Drawing of randomly displaced supercells: 2 s on 4 vCPUs (Intel Xeon).", "r²SCAN single point, 122 runs (spin-polarised): from 75 s (36 atoms, 24 k-points) to 18 min (60 atoms, 24 k-points) on 16 vCPUs, summing to 13 h.", "phono3py, harmonic phonons, after a fit of force constants to given forces (12 atoms, 810 q-points): 67 s on 16 vCPUs (Intel Xeon).", "phono3py, phonon Boltzmann transport by relaxation times with three-phonon scattering, after a fit of force constants to given forces (12 atoms, 810 q-points): 3.9 min on 16 vCPUs (Intel Xeon).", "Together these used 207 vCPU-hours."]}}